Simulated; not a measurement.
{"formula": "RbLi3Zn4F12", "space_group": "Im-3", "property": "orbital make-up of the electronic states", "method": {"name": "r²SCAN, with Löwdin's projections of the states", "program": "our DFT code", "known_error": "In our tests on 61 crystals, our DFT code and VASP agreed within 0.05 eV on a centre and 1 point on a share nine times in ten, but another choice of orbitals often changes a share by 10 to 60% of itself, and typically moves a centre by 0.1 eV, or by 0.3 for an early metal's d and 0.7 for a metal's p."}, "notes": ["Our DFT code projects the states on free atoms' orbitals, made orthogonal by Löwdin's method, and our own script averages over energy, so counts and shares are approximate.", "A shell's centre is the mean energy of the middle 80% of its filled states, over all its element's atoms, and its marks are the means around their 10% and 90% points. Its count includes its share of the bonds, so a formally empty shell has one too.", "What a shell has below the lowest energy that is counted, as in the 2s bands of N, O and F, is left out, so its count can be short.", "In our tests against measurement (in arXiv:1505.05245 and arXiv:2007.11150), r²SCAN put the d states of Zn and Cd 1.6 to 3.2 eV too high.", "Energies are from the valence-band top, and states are counted down to −12 eV, or −17 for Rb 4p and Zn 3d. A shell may have gaps between its marks, so its centre is a mean and needn't be a level. Weight in a distant band can pull a mark far out, and the centre too.", "The shares of the highest filled and the lowest empty state are means over any states that are degenerate with them. Those within 0.3 eV can differ, since a flatter band nearby can outweigh that state.", "These states are calculated without spin–orbit coupling, which would split Rb 4p.", "The remaining notes are on the crystal's structure and ground state.", "The gap of a halide in r²SCAN is typically 25 to 35% too narrow, by our tests."], "caution": "Some of these results are doubtful; see the notes after them.", "structure": {"cell": {"a": 7.642}, "sites": [["Rb", "2a", 0, 0, 0], ["Li", "6b", 0, 0.5, 0.5], ["Zn", "8c", 0.25, 0.25, 0.25], ["F", "24g", 0, 0.1822, 0.3152]], "relaxed_in": "r²SCAN", "starting_structure": "a calculated one from the Alexandria database"}, "values": {"filled_shells": {"Rb 4p": {"electrons_per_atom": 6.0, "centre_eV": -7.51, "lower_mark_eV": -7.5, "upper_mark_eV": -5.6}, "Zn 3d": {"electrons_per_atom": 10.0, "centre_eV": -3.09, "lower_mark_eV": -4.6, "upper_mark_eV": -1.0}, "F 2p": {"electrons_per_atom": 5.8, "centre_eV": -2.59, "lower_mark_eV": -4.7, "upper_mark_eV": -1.0}}, "shares_within_0.3_eV_of_the_valence_band_top_percent": {"F 2p": 59, "Zn 3d": 40, "the rest": 1}, "shares_within_0.3_eV_of_the_conduction_band_bottom_percent": {"F 2p": 5, "the rest": 95}, "shares_of_the_highest_filled_state_percent": {"F 2p": 60, "Zn 3d": 40}, "shares_of_the_lowest_empty_state_percent": {"F 2p": 3, "the rest": 97}}, "ground_state": {"method": "r²SCAN", "program": "our DFT code", "energy_above_hull_meV_per_atom": 44, "magnetic_order": "none"}, "notes_on_the_results": {"notes": ["The highest energy at which Rb 4p holds most of the states is −7.44 eV, and the next band begins 2.05 eV above that.", "The rest of the states lies in shells that aren't named, such as most elements' outer s, or in no orbital, as between the atoms. At the conduction-band bottom it is so large that the named shells are a poor description. Most metals' empty p shells aren't projected on, so their neighbours' counts and shares take in part of that weight."]}, "run_times": {"this_property": ["Our DFT code, r²SCAN single point with density of states (20 atoms, 5×5×5 k-mesh, 10×10×10 k-mesh for the density of states): 18 s on 16 vCPUs (Intel Xeon)."]}}